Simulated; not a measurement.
{"formula": "Li4UTi3S8", "space_group": "R-3m", "property": "band gap", "method": {"name": "HSE06, without phonons or spin–orbit coupling", "program": "dft", "known_error": "We have no test on such magnets, and in our tests on four magnetic dioxides of actinides HSE06 missed the measured gap by 0.3 eV on average."}, "notes": ["HSE06 can hold up moments and open a false gap in a compound that is really a metal, as many with one d electron or a mixed valence are.", "Spin–orbit coupling, which is left out, splits a partly filled f shell, and may change this gap markedly.", "The remaining notes are on the crystal's structure and ground state.", "A partly filled 5f shell has several states in r²SCAN, and a calculation can end in one that is up to 0.1 eV per atom above the lowest, with another gap and another ranking of the magnetic orders.", "The ground state's moments on uranium are the spins alone, without the orbital moments that spin–orbit coupling brings. The real moments on uranium, and their order, may be quite different, or they may vanish.", "r²SCAN puts the filled 5f levels of uranium too high and the empty ones too low, so the real gap may be much wider than r²SCAN's.", "r²SCAN can choose the wrong magnetic order, or give one to a crystal that really has none."], "caution": "Some of these results are doubtful; see the notes after them.", "values": {"band_gap_eV": 0.17, "gap_type": null, "least_direct_gap_eV": null, "band_gap_with_spin_orbit_eV": null}, "structure": {"cell": {"a": 7.261, "c": 18.402}, "sites": [["Li", "3a", 0, 0, 0], ["Li", "9e", 0.5, 0, 0], ["U", "3b", 0, 0, 0.5], ["Ti", "9d", 0.5, 0, 0.5], ["S", "6c", 0, 0, 0.2429], ["S", "18h", 0.1591, 0.8409, 0.0854]], "relaxed_in": "r²SCAN", "starting_structure": "a calculated one from the Alexandria database"}, "ground_state": {"method": "r²SCAN", "program": "dft", "energy_above_hull_meV_per_atom": 19, "band_gap_eV": 0.09, "band_gap_with_spin_orbit_eV": 0.09, "magnetic_order": "antiferromagnetic", "kind_of_order_is_decided_in_this_method": false}, "notes_on_the_results": {"notes": ["Whether the gap is direct is left open, since the calculated cell, of 32 atoms, is nearly 8 copies of a smaller one, whose bands it folds together.", "HSE06's state is the lower of two that were found with the d or f orbitals filled differently, by 23 meV per atom.", "HSE06 with spin–orbit coupling isn't set up here for magnets. The change that the coupling makes in r²SCAN would leave a gap of 0.17 eV, but what it does to this partly filled shell there needn't hold in HSE06.", "The remaining notes are on the crystal's structure and ground state.", "The magnetic order is undecided, since the lowest states are too close to rank with confidence."]}, "run_times": {"this_property": ["HSE06 single point with band energies (32 atoms, 16 k-points, bands at 6 k-points, spin-polarised): 16 min on 16 vCPUs (Intel Xeon).", "HSE06 single point with band energies, 2 runs (32 atoms, 16 k-points, spin-polarised): 8.9 min (bands at 7 k-points) and 12 min (bands at 6 k-points) on 32 vCPUs (AMD EPYC).", "PBEsol+U single point, 2 runs (32 atoms, 4 k-points, spin-polarised): 40 s to 3.2 min each on 4 vCPUs (Intel Xeon).", "PBEsol+U search for the lowest filling of the orbitals (32 atoms, 4 k-points, spin-polarised, light settings): 13 min on 4 vCPUs (Intel Xeon).", "Together these used 16 vCPU-hours."]}}